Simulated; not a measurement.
{"formula": "IrPSe", "space_group": "Pca2_1", "property": "piezoelectric response", "method": {"name": "r²SCAN, from the Berry phases and stresses of strained cells, the Born charges and the vibrations at Γ, at 0 K", "program": "dft", "known_error": "In our tests of r²SCAN on three crystals like wurtzite, d₃₃ was 2 to 20% from the measured one, and a soft crystal's coefficients, or those whose electrons' and atoms' parts largely cancel, can be much further off."}, "notes": ["The coefficients are the independent ones of one domain, in Voigt's notation, with x along a and y in the plane of a and b. e is for a held strain, and d for a free crystal. Both change sign in the inverted crystal.", "The values leave out spin–orbit coupling.", "The remaining notes are on the crystal's structure and ground state.", "The gap in r²SCAN is typically 20 to 30% too narrow, by our tests."], "values": {"largest_longitudinal_e_C_per_m2": 0.16, "largest_longitudinal_d_pC_per_N": 0.6, "largest_shear_d_pC_per_N": 1.1, "size_of_hydrostatic_d_pC_per_N": 0.2, "largest_longitudinal_g_mV_m_per_N": 4.0, "largest_thickness_coupling_k2_percent": 0.0, "largest_shear_thickness_coupling_k2_percent": 0.1, "largest_clamped_film_e31f_C_per_m2": 0.25, "largest_harvesting_figure_GPa": 0.41, "e_C_per_m2": {"e15": 0.05, "e24": -0.09, "e31": 0.09, "e32": -0.24, "e33": 0.04}, "d_pC_per_N": {"d15": 0.5, "d24": -0.9, "d31": 0.3, "d32": -0.7, "d33": 0.2}, "elastic_constants_GPa": {"C11": 407, "C12": 75.8, "C13": 76.1, "C22": 375, "C23": 74.3, "C33": 414, "C44": 98.7, "C55": 103, "C66": 101}}, "structure": {"cell": {"a": 5.826, "b": 5.873, "c": 5.805}, "sites": [["Ir", "4a", 0.0155, 0.2309, 0], ["P", "4a", 0.1163, 0.1258, 0.3775], ["Se", "4a", 0.1135, 0.6405, 0.1059]], "relaxed_in": "r²SCAN", "starting_structure": "a calculated one from the Open Quantum Materials Database"}, "ground_state": {"method": "r²SCAN", "program": "dft", "energy_above_hull_meV_per_atom": 0, "magnetic_order": "none"}, "notes_on_the_results": {"notes": ["The longitudinal e is largest in size along (x, y, z) = (0.00, 0.83, 0.55), at −0.16 C/m². Of that, −0.15 comes from the electrons with the atoms held, and −0.01 from the atoms' shifts.", "A plate's most nearly longitudinal thickness vibration has a coupling k² of under 0.1%, however the plate is cut. A shear thickness vibration's k² is up to 0.1%, with the normal along (x, y, z) = (0.00, 0.51, 0.86). Its motion is along (x, y, z) = (0.00, 0.93, −0.37), with an e of 0.14 C/m² in size and a stiffness at zero field of 140 GPa. The static permittivity along that normal is 17.3.", "In a film that its substrate holds in the plane, the transverse coefficient e₃₁,f, which is the charge on its faces for a stretch in the plane, is up to 0.25 C/m² in size, with the film's normal along c. With that normal, e₃₁,f is −0.25 C/m² for a stretch along (x, y, z) = (0.00, 1.00, 0.00), against +0.09 for one across that. Of the −0.25, −0.29 comes from the electrons with the atoms held, and +0.04 from the atoms' shifts. The harvesting figure e₃₁,f²/ε is up to 0.41 GPa, with the normal along c, where the film's relative permittivity is 17.2.", "In size, the largest longitudinal d is 0.6 pC/N, along (x, y, z) = (0.00, 0.83, 0.55). The largest voltage coefficient g of a plate with electrodes on its faces, which is d over the free crystal's permittivity, both along its normal, is 4.0 mV m/N, along (x, y, z) = (0.00, 0.83, 0.55). The largest shear coefficient of any cut is 1.1 pC/N in size, with the field along c, and the shear in the plane normal to the field. The hydrostatic coefficient, which is the polarisation that an equal pressure on all sides gives, is 0.2 pC/N in size. For a field along the polar axis, in whichever sense gives the larger result, the least of the three principal strain coefficients is −0.3 pC/N. That is no further from zero than its error of 0.8 pC/N, so its sign isn't settled."]}, "run_times": {"this_property": ["r²SCAN DFPT Γ-point phonons, permittivity and Born charges with their ground state (12 atoms, 96 k-points, further k-points of its own for the field's response): 52 s on 16 vCPUs (AMD EPYC).", "r²SCAN single point with Berry-phase polarisation, 7 runs (12 atoms, 5×5×5 k-mesh): 13 to 23 s each on 4 vCPUs (AMD EPYC), summing to 2.1 min.", "Together these used 22 vCPU-minutes."]}}